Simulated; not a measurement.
{"formula": "BaIr4Bi12", "space_group": "Im-3", "property": "Mössbauer parameters", "of": {"nucleus": "193Ir"}, "method": {"name": "r²SCAN+rVV10", "program": "dft", "known_error": "These runs use's own PAW data, which differ from the ground state's."}, "notes": ["Spin–orbit coupling is left out, which can move the gradients at and beside Ir and Bi. In our tests it moved some heavy elements' by next to nothing, and Bi's in Bi₂Se₃ by over half."], "values": {"sites": {"Ir": {"isomer_shift_mm_per_s": -0.66, "quadrupole_splitting_mm_per_s": 0.1}}}, "structure": {"cell": {"a": 9.787}, "sites": [["Ba", "2a", 0, 0, 0], ["Ir", "8c", 0.25, 0.25, 0.25], ["Bi", "24g", 0, 0.1593, 0.3386]], "relaxed_in": "r²SCAN+rVV10", "starting_structure": "a calculated one from the Alexandria database"}, "ground_state": {"method": "r²SCAN+rVV10", "program": "dft", "energy_above_hull_meV_per_atom": 0, "magnetic_order": "none"}, "notes_on_the_results": {"notes": ["The parameters are for atoms at rest. Velocities are for the γ ray of 73 keV. The splitting has the sign of eQVzz, for the ground level's tabulated quadrupole moment Q of +751 mb (Stone, IAEA, INDC(NDS)-0833, 2021).", "At Ir, a coarser mesh of k-points changes the quadrupole splitting by 0.06 mm/s.", "So its gradient, in 10²¹ V/m², isn't given as a value: Vzz = +0.65 along ⟨111⟩ and η = 0.", "By Löwdin's projections in the DFT code, Ir's d orbitals hold 8.20 electrons, and dxy + dx²−y² − (dxz + dyz)/2 − dz² is −0.03, with z along the axis of Vzz. These counts move charge from anions to cations, so they compare only between sites with like neighbours, and to about 0.03 electron. A positive imbalance makes Vzz more positive, but uneven p orbitals, which aren't counted, often outweigh it.", "The isomer shift is against Ir metal, from the density at the nucleus by a straight line that is fitted to the measured shifts of 7 sites. So few sites make the known error itself unsure, and five of them are complex ions, which we calculated in salts of our own choice."]}, "run_times": {"this_property": ["r²SCAN+rVV10 single point with electric field gradients (17 atoms, 8×8×8 k-mesh): 41 s on 4 vCPUs (Intel Xeon).", "r²SCAN+rVV10 single point with electric field gradients on a coarser k-mesh as a check (17 atoms, 6×6×6 k-mesh): 67 s on 4 vCPUs (Intel Xeon).", "r²SCAN+rVV10 single point (17 atoms, 6×6×6 k-mesh): 10 s on 16 vCPUs (AMD EPYC).", "Together these used 9.9 vCPU-minutes."]}}